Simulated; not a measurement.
{"formula": "NaSn2VBr8", "space_group": "P2/m", "property": "band gap", "method": {"name": "HSE06, without phonons or spin–orbit coupling, but for the values that name the coupling", "program": "dft", "known_error": "In our tests on 44 magnetic insulators of 3d metals, HSE06 missed the measured gap, mostly an edge of absorption, by 0.7 eV on average, and was usually too wide."}, "notes": ["Whether the gap is direct is judged in the zone of the magnetic cell, which is twice as large as the crystal's primitive cell and folds its bands.", "HSE06 can hold up moments and open a false gap in a compound that is really a metal, as many with one d electron or a mixed valence are.", "That is with the moments along c, and is only an estimate, since a magnet's band edges may be other states in the two methods.", "The remaining notes are on the crystal's structure and ground state.", "r²SCAN+U+rVV10 can choose the wrong magnetic order, or give one to a crystal that really has none."], "values": {"band_gap_eV": 1.65, "gap_type": "indirect, but nearly direct", "least_direct_gap_eV": 1.66, "band_gap_with_spin_orbit_eV": 1.64, "sizes_of_the_largest_moments_within_atomic_spheres_μB": {"V": 1.84}}, "structure": {"cell": {"a": 6.479, "b": 8.123, "c": 6.975, "beta": 92.6}, "sites": [["Na", "1a", 0, 0, 0], ["Sn", "2l", 0.5, 0.2609, 0.5], ["V", "1b", 0, 0.5, 0], ["Br", "2m", 0.266, 0, 0.6475], ["Br", "2n", 0.1938, 0.5, 0.695], ["Br", "4o", 0.2411, 0.2717, 0.1372]], "relaxed_in": "r²SCAN+U+rVV10 (U = 1 eV on V)", "starting_structure": "a calculated one from the Alexandria database"}, "ground_state": {"method": "r²SCAN+U+rVV10", "program": "dft", "energy_above_hull_meV_per_atom": 67, "band_gap_eV": 0.75, "band_gap_with_spin_orbit_eV": 0.75, "magnetic_order": "antiferromagnetic"}, "notes_on_the_results": {"notes": ["The gap with spin–orbit coupling is HSE06's, less the 0.01 eV that the coupling takes from the gap in r²SCAN+U+rVV10 on this structure."]}, "run_times": {"this_property": ["HSE06 single point with band energies (24 atoms, 12 k-points, bands at 4 k-points, spin-polarised): 55 s on 32 vCPUs (Intel Xeon)."]}}